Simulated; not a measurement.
{"formula": "C20H14N2O8", "space_group": "P-1", "property": "doping limits", "method": {"name": "r²SCAN+rVV10 supercells of the charged native defects, at one k-point, corrected for their size, and set against HSE06's band edges", "program": "VASP 6.6.1, with our DFT code for the band edges and the permittivity, and pydefect 0.10.1 for the correction", "known_error": "Where two crystals' limits differed by 0.75 eV or more, the one with the lower value had reached the higher measured carrier density in 26 of 26 p-type pairs, mostly against three oxides, and 36 of 47 n-type ones, and in wide gaps the limits can be too hopeful by 0.7 eV or more."}, "notes": ["A limit is the Fermi level at which the first of these native defects costs nothing, and says nothing of whether a dopant dissolves or is shallow."], "caution": "The crystal's structure or ground state is in some doubt; see the notes after the results.", "structure": {"cell": {"a": 3.629, "b": 10.012, "c": 12.196, "alpha": 67.95, "beta": 83.53, "gamma": 84.18}, "sites": [["C", "2i", 0.034, 0.2123, 0.2861], ["C", "2i", 0.0462, 0.659, 0.321], ["C", "2i", 0.0966, 0.9774, 0.4589], ["C", "2i", 0.1134, 0.7295, 0.1888], ["C", "2i", 0.1142, 0.29, 0.1677], ["C", "2i", 0.1684, 0.0673, 0.3347], ["C", "2i", 0.2879, 0.5373, 0.3171], ["C", "2i", 0.3677, 0.6018, 0.1907], ["C", "2i", 0.3788, 0.0071, 0.2588], ["C", "2i", 0.4502, 0.0898, 0.1403], ["H", "2i", 0.015, 0.4016, 0.1253], ["H", "2i", 0.1345, 0.7344, 0.6615], ["H", "2i", 0.2092, 0.8664, 0.4832], ["H", "2i", 0.2754, 0.3869, 0.4774], ["H", "2i", 0.3796, 0.2961, 0.0092], ["H", "2i", 0.3846, 0.9501, 0.9219], ["H", "2i", 0.4926, 0.8962, 0.2929], ["O", "2i", 0.005, 0.8409, 0.1117], ["O", "2i", 0.1418, 0.3043, 0.6015], ["O", "2i", 0.4095, 0.4147, 0.3936], ["O", "2i", 0.4344, 0.4323, 0.8861], ["N", "2i", 0.3186, 0.2281, 0.0985]], "relaxed_in": "r²SCAN+rVV10", "starting_structure": "a measured one from the Crystallography Open Database"}, "values": {"host_band_gap_eV": 2.29, "p_type_limit_above_valence_band_eV": null, "n_type_limit_below_conduction_band_eV": null, "growth_for_these_limits": "the one that needs the least gas"}, "ground_state": {"method": "r²SCAN+rVV10", "program": "our DFT code", "energy_above_hull_meV_per_atom": 295, "magnetic_order": "none"}, "notes_on_the_results": {"notes": ["The limits are from vacancies of C, H, O and N; the vacancies of whole C₁₂N₂H₁₂ and C₄HO₄ groups; interstitial C, H, O and N; the antisites C on H, C on O, C on N, H on C, H on O, H on N, O on C, O on H, O on N, N on C, N on H and N on O. Of the sites of C, H and O, only three each were calculated. Net charges are in brackets, with any spin. The elements' usual charges are no guide here, so each is taken with its electrons paired at growing charges of both signs, up to one that is too great for it, and beyond 4 only as far as its ions' full charges lead. Unpaired electrons are tried where one of those states has a level for them. A listed state needn't be the defect's stable one anywhere in the gap, and at a high charge may include carriers that the host traps beside it. A defect that rebuilds its bonds in a way that wasn't calculated may cost less, which would make a limit too hopeful. No group was calculated as an interstitial. The supercell has 132 atoms, and its images lie 10.9 Å apart. There, at one mean-value k-point, away from Γ, VASP relaxed 385 defect structures with PBEsol, and then, with r²SCAN+rVV10, each defect's best at each charge that it held. A relaxation stops, often at its first step in the second functional, once it is predicted to gain under 4 meV more in the first or 8 meV in the second, and that gain is counted. One that runs out of steps may have up to 50 meV left. The size correction (after Kumagai and Oba) uses a static permittivity of 3.3 to 8.5 by axis.", "Aligned by the mean electrostatic potential, HSE06's valence-band top lies 0.76 eV below r²SCAN+rVV10's, and its conduction-band bottom 0.34 eV above r²SCAN+rVV10's, whose gap is 1.18 eV with the supercell's settings. The chemical potentials are bounded by the crystal's competing phases, calculated in our DFT code with r²SCAN+rVV10 at 0 K, and by H₂, N₂ and O₂ at 1000 K and 1 bar, with free energies from CODATA and the NIST-JANAF tables. Any lower form of its own formula is ignored. These energies put the crystal 295 meV per atom above its competing phases of other formulas, so it is taken as level with them, which narrows the chemical potentials' range or fixes them. No growth is in equilibrium with so unstable a crystal. Its own atoms' chemical potentials are on average 0.29 eV higher than those that are used, and one element's may be many times that, which could shift a limit either way. By that average the C₄HO₄ vacancy, which sets the p-type limit, would cost 2.7 eV more. So that limit doesn't count as a value, by any hybrid's band edges. By that average the C₁₂N₂H₁₂ vacancy, which sets the n-type limit, would cost 7.7 eV more. So that limit doesn't count as a value, by any hybrid's band edges.", "p-type limit, only for information: 3.00 eV, counted from the valence-band top into the gap. With the Fermi level there, the C₄HO₄ vacancy (+) costs nothing. This is with chemical potentials, counted from the elements at 0 K, of 0.00 eV for C, −0.56 eV for H, −2.08 eV for O and −0.61 eV for N, in equilibrium with elemental C, solid H₂O from the Materials Project, solid NH₄HCO₃ from the Materials Project and solid CO₂ from the Materials Project. By these energies the crystal can't form from H₂, N₂ and O₂ at 1000 K and 1 bar (−0.71 eV for H, −1.03 eV for N and −1.10 eV for O), so the growth that needs the least of those gases is taken, whether or not it is the best. For p-type doping it is usually the worst.", "In that growth, with the Fermi level at the valence-band top, the formation energies, in the order in which the donors would pin it, are −3.00 eV for the C₄HO₄ vacancy (+), −0.83 eV for the C vacancy (+, spin 1/2), −0.82 eV for H on C (+), −0.67 eV for interstitial H (+), −0.58 eV for H on O (+), −0.52 eV for the C vacancy (2+), −0.23 eV for N on C (+), 2.02 eV for O on C (2+), 1.72 eV for N on O (+), 1.80 eV for O on N (+), 2.15 eV for O on C (+, spin 1/2), 2.71 eV for C on H (+) and 2.75 eV for interstitial N (+, spin 1). Where a defect costs more at a greater charge, by these energies it never takes that charge with the Fermi level in the gap. For interstitial C (2+) and C on H (2+) there is only a rough estimate from PBEsol, by which each would pin the Fermi level later. Around the C₄HO₄ vacancy (+), one O atom nearby moves 1.0 Å.", "n-type limit, only for information: 2.51 eV, counted from the conduction-band bottom into the gap. With the Fermi level there, the C₁₂N₂H₁₂ vacancy (2−) costs nothing. This is in the same growth.", "In that growth, with the Fermi level at the conduction-band bottom, the formation energies, in the order in which the acceptors would pin it, are −5.03 eV for the C₁₂N₂H₁₂ vacancy (2−), −3.83 eV for the C₁₂N₂H₁₂ vacancy (3−, spin 1/2), 0.08 eV for N on C (−), 0.15 eV for C on N (−), 0.28 eV for O on H (−), 0.73 eV for the H vacancy (−), 0.90 eV for interstitial H (−), 0.98 eV for H on C (−), 2.91 eV for the C vacancy (2−), 2.97 eV for H on N (2−), 3.04 eV for interstitial O (2−), 1.74 eV for N on O (−), 1.93 eV for H on N (−, spin 1/2), 4.06 eV for N on H (2−), 2.10 eV for O on N (−), 2.11 eV for the N vacancy (−), 2.15 eV for the C vacancy (−, spin 1/2), 2.30 eV for interstitial O (−, spin 1/2), 4.71 eV for C on O (2−), 4.86 eV for interstitial C (2−), 2.81 eV for interstitial N (−), 2.96 eV for N on H (−, spin 1/2), 3.48 eV for C on O (−, spin 1/2), 3.76 eV for interstitial C (−, spin 1/2) and 4.63 eV for C on H (−). Where a defect costs more at a greater charge, by these energies it never takes that charge with the Fermi level in the gap. For a lower form of interstitial O (2−), a lower form of C on H (−) and O on C (2−) there is only a rough estimate from PBEsol, by which each would pin the Fermi level later. Around the C₁₂N₂H₁₂ vacancy (2−), its 2 nearest H (at first 3.03 to 3.57 Å away) move by 0.2 to 0.6 Å inwards, its 3 nearest C (at first 3.27 to 3.69 Å away) move about 0.35 Å inwards, and its nearest O (at first 3.40 Å away) moves by under 0.05 Å on average, counted from where the group's middle was.", "The C vacancy (4+), the C vacancy (3+), the H vacancy (+), the O vacancy (2+), the O vacancy (+), the N vacancy (+), the C₁₂N₂H₁₂ vacancy (2+), the C₄HO₄ vacancy (3+), the C₄HO₄ vacancy (2+), interstitial C (4+), interstitial C (3+), interstitial H (3+), interstitial H (2+), interstitial O (2+), interstitial O (+), interstitial N (3+), interstitial N (2+), C on H (3+), C on O (2+), C on O (+), C on N (+), H on C (3+), H on C (2+), H on O (3+), H on O (2+), H on N (2+), H on N (+), O on C (4+), O on C (3+), O on H (+), O on N (3+), O on N (2+), N on C (3+), N on C (2+), N on H (2+), N on H (+), N on O (3+) and N on O (2+) are left out, since each doesn't hold that charge here, and takes electrons from the valence band or from distant atoms. The C vacancy (4−), the C vacancy (3−), the H vacancy (3−), the H vacancy (2−), the O vacancy (2−), the O vacancy (−), the N vacancy (3−), the N vacancy (2−), the C₁₂N₂H₁₂ vacancy (4−), the C₄HO₄ vacancy (−), interstitial C (4−), interstitial C (3−), interstitial H (3−), interstitial H (2−), interstitial O (4−), interstitial O (3−), interstitial N (3−), interstitial N (2−), C on H (3−), C on H (2−), C on O (4−), C on O (3−), C on N (3−), C on N (2−), H on C (3−), H on C (2−), H on O (−), H on N (4−), H on N (3−), O on C (4−), O on C (3−), O on H (3−), O on H (2−), O on N (3−), O on N (2−), N on C (3−), N on C (2−), N on H (4−), N on H (3−), N on O (3−) and N on O (2−) are left out, since each doesn't hold that charge here, and gives electrons to the conduction band or to distant atoms. Whether a defect holds a charge was tested only in PBEsol or r²SCAN, so a state that is left out might be held with the Fermi level between r²SCAN's band edge and HSE06's. A hole or an electron in a wide orbital that is made of a band's own states is taken to move with that band's edge from r²SCAN to HSE06. The formation energies above include that change, which is 1.52 eV for O on N (+), 0.69 eV for the N vacancy (−), 0.34 eV for the C₁₂N₂H₁₂ vacancy (3−, spin 1/2), 0.69 eV for interstitial C (2−), 0.69 eV for interstitial C (−, spin 1/2), 0.69 eV for interstitial O (2−), 0.34 eV for interstitial O (−, spin 1/2), 1.38 eV for C on O (2−), 0.69 eV for C on O (−, spin 1/2), 0.69 eV for H on N (2−), 0.69 eV for O on N (−) and 0.69 eV for N on O (−).", "The remaining notes are on the crystal's structure and ground state.", "Its volume ends 6% smaller than in the measured structure from which it began. The calculation leaves out thermal and zero-point expansion.", "In our tests on crystals of molecules, so narrow a gap in r²SCAN+rVV10 was typically 25 to 40% narrower than HSE06's, which may itself be too narrow."]}, "run_times": {"this_property": ["Our DFT code, r²SCAN single point, 2 runs (44 atoms): 5 s (32 k-points) and 15 s (108 k-points) on 16 vCPUs (AMD EPYC).", "Our DFT code, r²SCAN single point with band energies, 3 runs (44 atoms): from 5 s (48 k-points, bands at 4 k-points) to 20 s (32 k-points, bands at 106 k-points) on 16 vCPUs (AMD EPYC), summing to 37 s.", "Our DFT code, HSE06 single point with band energies (44 atoms, 48 k-points, bands at 2 k-points): 3.6 min on 32 vCPUs (Intel Xeon).", "Our DFT code, r²SCAN DFPT Γ-point phonons, permittivity and Born charges with their ground state (44 atoms, 60 k-points, further k-points of its own for the field's response): 96 s on 16 vCPUs (AMD EPYC).", "pydefect, finite-size charge corrections, 424 runs: 2 to 4 s each on 4 vCPUs, summing to 18 min.", "Its runs, timed or not, include those on the perfect crystal, and any on an element, but not those behind its hull of competing phases."]}}